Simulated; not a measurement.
{"formula": "ZnVAs2O7", "space_group": "P2_1/c", "property": "magnetic ground state among collinear orders", "method": {"name": "r²SCAN+U (U = 1 eV on V)", "program": "dft", "known_error": "On oxides and halides with a U in our tests, it told rightly whether a magnet has a net moment or is an antiferromagnet in 158 of 184, missed measured ordered moments by 0.3 μB on average, and gave an order to 10 of 11 that really have none. Its competing phases and elements may have used any of our builds. Put on one zero, their energies agreed within 0.13 meV per atom in nine of ten, but about one magnetic run in fifty ended in another state."}, "notes": ["The moments are spins alone, and a site's is that within a sphere whose radius is about 0.4 of its atom's shortest bond.", "A label such as O5 counts that element's sites, in the structure's order.", "A U can give moments to a compound with one d electron that really has none, as it does the metal SrVO₃, and VO₂, whose ions really pair."], "caution": "Some of these results are doubtful; see the notes after them.", "values": {"magnetic_order": "ferromagnetic", "kind_of_order_is_decided_in_this_method": false, "net_moment_μB_per_formula_unit": 1.0, "magnetisation_T": 0.082, "site_moments_μB": {"V": 0.72, "O5": -0.09}, "list_of_orders": [{"order": "parallel spins", "energy_meV_per_magnetic_atom": 0}, {"order": "spins opposed in all of the V–V pairs at 4.62 Å and none at 4.78 Å", "energy_meV_per_magnetic_atom": 0.0}, {"order": "spins opposed in all of the V–V pairs at 4.62 Å and all at 4.78 Å", "energy_meV_per_magnetic_atom": 0.1}, {"order": "spins opposed in none of the V–V pairs at 4.62 Å and all at 4.78 Å", "energy_meV_per_magnetic_atom": 0.1}]}, "structure": {"cell": {"a": 7.893, "b": 7.854, "c": 10.849, "beta": 122.56}, "sites": [["Zn", "4e", 0.2397, 0.0502, 0.1026], ["V", "4e", 0.3048, 0.0617, 0.7106], ["As", "4e", 0.0373, 0.7079, 0.7331], ["As", "4e", 0.449, 0.6945, 0.03], ["O", "4e", 0.0328, 0.5496, 0.6262], ["O", "4e", 0.1429, 0.6175, 0.2134], ["O", "4e", 0.1962, 0.2202, 0.8023], ["O", "4e", 0.1738, 0.6622, 0.9179], ["O", "4e", 0.2418, 0.2011, 0.5795], ["O", "4e", 0.4455, 0.6, 0.6066], ["O", "4e", 0.4838, 0.5776, 0.18]], "relaxed_in": "r²SCAN+U (U = 1 eV on V)", "starting_structure": "a calculated one from the Materials Project"}, "ground_state": {"method": "r²SCAN+U", "program": "dft", "energy_above_hull_meV_per_atom": 60}, "notes_on_the_results": {"notes": ["By their coarse meshes of k-points, the list's energies can be several meV off.", "The lowest orders that were compared lie within 1 meV per magnetic atom of each other, so in this method the crystal would order only below about 10 K, if at all, unless other pairs of spins couple more strongly.", "The magnetic order is undecided, since the lowest states are too close to rank with confidence. One of them has opposed spins and no net moment, and the values are for another.", "This is the lowest state found from 14 collinear starts. The list's distances and energies, per V, are from rougher runs with fewer k-points, on the structure relaxed from parallel spins. With the full k-points, and relaxed only where that promised a gain, the best other state lies within 0.1 meV per V of it. In the rougher runs, an opposed order at +0.4 meV per V has a gap in r²SCAN+U that is 0.12 eV wider than parallel spins'. The list leaves out further states, from +0.3 up.", "The electrons with a U may settle in several states, and this is the lowest that a search found in this cell."]}}